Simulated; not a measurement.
{"formula": "Sr9Sn3O2", "space_group": "P-3m1", "property": "vacancy", "of": {"defect": "O vacancy", "charge": 0}, "method": {"name": "r²SCAN supercell, relaxed in a fixed cell", "program": "dft", "known_error": "In 25 pure metals the vacancy's energy was 0.3 eV from the measured one on average and up to 1.1 eV off, and O's in twelve oxides 0.8 eV and up to 1.9; no alloy or metallic compound was checked, and of magnetic compounds only two oxides, whose O vacancies were 0.3 and 0.9 eV too high."}, "notes": ["It is in a supercell of 84 atoms that repeats every 12.8 Å.", "In the compound the chemical potential of O is at most its element's, and wherever it is lower, the vacancy costs less by as much.", "Only the neutral defect was calculated, though in a crystal with a gap a charged one may cost less.", "The values leave out spin–orbit coupling."], "caution": "Some of these results are doubtful; see the notes after them.", "values": {"formation_energy_with_its_atom_put_in_its_element_eV": 6.81, "the_same_with_no_atom_moved_eV": 7.0, "element_as": "O₂ molecules", "change_of_net_moment_muB": 0.1}, "structure": {"cell": {"a": 7.385, "c": 9.053}, "sites": [["Sr", "3e", 0.5, 0, 0], ["Sr", "6i", 0.1709, 0.8291, 0.327], ["Sn", "1a", 0, 0, 0], ["Sn", "2d", "1/3", "2/3", 0.6682], ["O", "2d", "1/3", "2/3", 0.1629]], "relaxed_in": "r²SCAN", "starting_structure": "a calculated one from the Alexandria database"}, "ground_state": {"method": "r²SCAN", "program": "dft", "energy_above_hull_meV_per_atom": 49, "magnetic_order": "none"}, "notes_on_the_results": {"notes": ["Relaxing moves the nearest atoms: 6 Sr by 0.10 Å outwards.", "The crystal's gap in r²SCAN is 0.16 eV, and the vacancy leaves 2.0 electrons in it, about 0.1 eV above the valence band (from 0.0 to 0.9 eV in this cell). In so small a cell, the vacancy's energy can lie 0.5 eV from a lone one's.", "A learned potential (PET-OMat) gave DFT its first guess. It finds the crystal itself ready to distort, which may be its own error, so it didn't look for other minima, and one may be lower.", "The remaining notes are on the crystal's structure and ground state.", "In r²SCAN, a gap as narrow as this crystal's is often half the real one, or less."]}, "run_times": {"this_property": ["The learned potential PET-OMat, relaxations of a supercell with a vacancy (83 atoms, 1 defect position): 52 s on 16 vCPUs (AMD EPYC).", "r²SCAN relaxation in a fixed cell, 3 runs (3 k-points): from 37 s (83 atoms, 4 steps) to 2.7 min (83 atoms, spin-polarised, 2 steps) on 16 vCPUs (Intel Xeon), summing to 4.4 min.", "r²SCAN single point, 4 runs (83 atoms, spin-polarised): from 2.6 min (3 k-points) to 8.2 min (18 k-points) on 16 vCPUs (Intel Xeon), summing to 21 min.", "r²SCAN single point (14 atoms, 108 k-points): 34 s on 4 vCPUs (Intel Xeon Platinum 8124M).", "r²SCAN single point (14 atoms, 18 k-points): 4 s on 4 vCPUs (AMD EPYC 9R05).", "Together these used 7.1 vCPU-hours.", "Its runs, timed or not, include those on the perfect crystal, but not any shared ones behind its element's energy."]}}